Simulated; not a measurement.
{"formula": "Al(SO4)F", "space_group": "C2/c", "property": "Seebeck coefficient against doping and temperature", "of": {"carriers": "holes"}, "method": {"name": "Boltzmann equation at a constant relaxation time, on r²SCAN's bands with spin–orbit coupling", "program": "The DFT code and BoltzTraP2 26.3.1", "known_error": "In our only tests with gaps over 1 eV in r²SCAN, on three oxides and TiCoSb, whose gaps reach 2.2 eV, it fell short of all 14 measured coefficients, typically by a third."}, "notes": ["BoltzTraP2 interpolated the bands from 358 k-points that symmetry leaves distinct, and misses further points near the edges by about 1 meV.", "Each mass is that of one parabolic band with as many holes and the same conductivity or Seebeck coefficient.", "The values without an axis are for grains of all orientations side by side. In so low a symmetry the axes are the conductivity's principal ones, which are found anew at each doping and temperature.", "While one sign of carrier conducts, the coefficient depends on how the relaxation time changes with energy, and not on its length. The second set of values has scattering in proportion to the density of states, which in doped crystals missed measurements by more, nearly always falling short, and sometimes had the wrong sign.", "Doping only moves the Fermi level in the static crystal's bands, which is crude at 10²¹ per cm³. Phonon drag and polarons are left out, and whether the crystal can be so doped or so heated isn't calculated.", "The remaining notes are on the crystal's structure and ground state.", "The gap in r²SCAN is typically 20 to 30% too narrow, by our tests."], "caution": "Some of these results are doubtful; see the notes after them.", "values": {"net_doping_per_cm3": [1e+18, 1e+19, 1e+20, 1e+21], "seebeck_coefficient_microvolt_per_K": {"300 K": [680, 482, 291, 138], "600 K": [784, 586, 389, 199], "900 K": [826, 627, 429, 234]}, "seebeck_coefficient_with_scattering_by_density_of_states_microvolt_per_K": {"300 K": [590, 392, 202, 55], "600 K": [711, 513, 318, 145], "900 K": [778, 580, 383, 197]}, "seebeck_coefficient_by_axis_microvolt_per_K": {"best conducting": {"300 K": [681, 484, 292, 133], "600 K": [778, 579, 382, 192], "900 K": [818, 619, 421, 225]}, "second": {"300 K": [680, 482, 291, 144], "600 K": [791, 593, 396, 207], "900 K": [833, 634, 436, 240]}, "third": {"300 K": [672, 474, 284, 140], "600 K": [788, 590, 393, 205], "900 K": [836, 638, 440, 245]}}, "conductivity_over_relaxation_time_1e18_per_ohm_m_s": {"300 K": [0.0077, 0.076, 0.75, 6.3], "600 K": [0.0056, 0.056, 0.55, 5.0], "900 K": [0.0045, 0.045, 0.45, 4.2]}, "conductivity_over_relaxation_time_by_axis_1e18_per_ohm_m_s": {"best conducting": {"300 K": [0.012, 0.12, 1.2, 9.9], "600 K": [0.0084, 0.084, 0.83, 7.5], "900 K": [0.0066, 0.066, 0.65, 6.1]}, "second": {"300 K": [0.0085, 0.085, 0.83, 7.0], "600 K": [0.0064, 0.064, 0.64, 5.9], "900 K": [0.0054, 0.054, 0.53, 5.1]}, "third": {"300 K": [0.0026, 0.026, 0.25, 2.0], "600 K": [0.0019, 0.019, 0.19, 1.7], "900 K": [0.0016, 0.016, 0.16, 1.5]}}, "fermi_level_below_the_valence_band_top_eV": {"300 K": [-0.14, -0.08, -0.01, 0.07], "600 K": [-0.34, -0.23, -0.11, 0.03], "900 K": [-0.57, -0.4, -0.22, -0.03]}, "conductivity_mass_in_electron_masses": {"300 K": [3.7, 3.7, 3.8, 4.5], "600 K": [5.1, 5.1, 5.1, 5.6], "900 K": [6.3, 6.3, 6.3, 6.7]}, "seebeck_mass_in_electron_masses": {"300 K": [4.2, 4.3, 4.4, 5.4], "600 K": [4.7, 4.8, 4.8, 4.8], "900 K": [4.4, 4.4, 4.4, 4.3]}, "highest_power_factor_over_relaxation_time_1e10_W_per_m_K2_s": {"300 K": 12, "600 K": 20, "900 K": 23}, "doping_at_that_power_factor_per_cm3": {"300 K": 1e+21, "600 K": 1e+21, "900 K": 1e+21}, "seebeck_coefficient_at_that_power_factor_microvolt_per_K": {"300 K": 138, "600 K": 199, "900 K": 234}, "gap_of_these_bands_eV": 7.18}, "structure": {"cell": {"a": 6.549, "b": 7.651, "c": 6.81, "beta": 116.28}, "sites": [["Al", "4a", 0, 0, 0], ["S", "4e", 0, 0.3356, 0.25], ["O", "8f", 0.0803, 0.2257, 0.1201], ["O", "8f", 0.187, 0.448, 0.3962], ["F", "4e", 0, 0.9234, 0.25]], "relaxed_in": "r²SCAN", "starting_structure": "a calculated one from the Open Quantum Materials Database"}, "ground_state": {"method": "r²SCAN", "program": "dft", "energy_above_hull_meV_per_atom": 0, "magnetic_order": "none"}, "notes_on_the_results": {"notes": ["The bands have a gap of 7.18 eV, against a gap of 7.18 eV without spin–orbit coupling.", "Within 0.3 eV of their top, the valence bands have maxima at Γ (one valley) and at the zone-boundary point k = (0, 0, 0.5) (one valley, 0.21 eV lower). Here k is in the reciprocal axes of the conventional cell. Valleys with a barrier of under 15 meV between them count as one.", "The highest power factor is sought among the dopings of 10¹⁷ to 10²¹ per cm³ that give the coefficient the carriers' own sign, and leave the Fermi level within 0.5 eV of the gap. At 300, 600 and 900 K it is still rising at one of those limits.", "The remaining notes are on the crystal's structure and ground state.", "The crystal's relaxation began in space group P-1 with 14 atoms in the primitive cell, and ended within 0.03 Å of the higher symmetry of space group C2/c."]}, "run_times": {"this_property": ["r²SCAN+SOC single point with band energies, 3 runs (14 atoms, 72 k-points): from 20 s (bands at 141 k-points) to 62 s (bands at 174 k-points) on 16 vCPUs (Intel Xeon), summing to 1.7 min.", "BoltzTraP2, band interpolation and Boltzmann transport (14 atoms, 7 bands, 358 irreducible k-points): 9 s on 4 vCPUs (Intel Xeon).", "BoltzTraP2, band interpolation and search for valleys (14 atoms, 7 bands, 358 irreducible k-points): 5 s on 4 vCPUs (Intel Xeon).", "Together these used 28 vCPU-minutes."]}}